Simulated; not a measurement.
{"formula": "FrBi4F13", "space_group": "I-4", "property": "relaxed structure and formation energy", "method": {"name": "r²SCAN", "program": "dft", "known_error": "On oxides and halides in our tests, it missed measured formation enthalpies by 0.07 eV per atom and volumes by 1% on average."}, "notes": ["A learned potential took the relaxation's first steps, and DFT finished it. No distortion of lower symmetry was looked for, except any that an order of spins or orbitals brings, so the crystal may be unstable against one.", "The values with spin–orbit coupling rest on a further run, with no atom moved. All the others leave it out. In our tests on four compounds of Pb, formation energies lay 0.12 eV per atom below measured enthalpies on average without the coupling, and 0.03 below with it.", "The hull is built from a list of measured and predicted phases of these elements, in the same method. Most of those were relaxed by a learned potential and then loosely by DFT, which in a few left the potential's cell as it was.", "A label such as F1 counts that element's sites, in the structure's order.", "The formation energy is relative to bcc Fr (a calculated form, as the solid has never been made), rhombohedral Bi and F₂ molecules.", "Our list of phases has no other structure of this formula, so none was compared.", "Nearly all the compounds of Fr from which the hull is built are copies of like elements' compounds, so a missing competing phase is likelier than usual.", "Francium has no stable isotope, so this crystal is radioactive.", "Without spin–orbit coupling, the gap in r²SCAN of a compound of Pb, Bi or Po can be far wider than the real one, as it is in PbTe and Bi₂Te₃.", "With spin–orbit coupling a gap in r²SCAN is usually too narrow, so it needn't be nearer the real one than the gap without."], "values": {"formation_energy_eV_per_atom": -2.648, "energy_above_hull_meV_per_atom": 15, "band_gap_eV": 5.56, "gap_is_direct": false, "least_direct_gap_eV": 5.74, "density_g_per_cm3": 7.47, "volume_Å3_per_atom": 16.13, "magnetic_order": "none", "formation_energy_with_spin_orbit_eV_per_atom": -2.52, "band_gap_with_spin_orbit_eV": 4.82, "least_direct_gap_with_spin_orbit_eV": 4.94, "dimensions_of_bonding": 3, "is_polar": false, "nearest_neighbours_Å": {"Bi–F": 2.15, "Fr–F": 2.9}, "neighbours": {"Fr": "12 F (4 at 2.90, 4 at 3.17 and 4 at 3.49 Å)", "Bi": "8 F at 2.15 to 2.78 Å [1 more F at 3.04 Å]", "F1": "4 Bi at 2.48 Å", "F2": "3 Bi (1 at 2.22, 1 at 2.63 and 1 at 2.66 Å) and 1 Fr at 3.49 Å", "F3": "2 Bi at 2.17 and 2.40 Å (127° apart) and 1 Fr at 2.90 Å", "F4": "3 Bi (1 at 2.15, 1 at 2.78 and 1 at 3.04 Å) and 1 Fr at 3.17 Å"}, "shortest_distances_of_other_pairs_Å": {"Bi–Bi": 3.7}, "lowest_mixture_of_other_formulas": [{"formula": "FrBi3F10", "space_group": "Fm-3m", "share_of_atoms": 0.778, "formation_energy_eV_per_atom": -2.677, "structure_is_by_analogy": true}, {"formula": "BiF3", "space_group": "Pnma", "share_of_atoms": 0.222, "formation_energy_eV_per_atom": -2.612, "structure_is_from": "the Materials Project"}], "energy_above_that_mixture_meV_per_atom": 15}, "structure": {"cell": {"a": 9.354, "c": 6.636}, "sites": [["Fr", "2a", 0, 0, 0], ["Bi", "8g", 0.0393, 0.3062, 0.4996], ["F", "2c", 0, 0.5, 0.25], ["F", "8g", 0.0575, 0.3604, 0.893], ["F", "8g", 0.0961, 0.8527, 0.6409], ["F", "8g", 0.1171, 0.749, 0.276]], "relaxed_in": "r²SCAN", "before_relaxation": {"source": "a guess, made by putting other elements into another crystal's structure, with its cell estimated from like compounds, by learned potentials and a fit to DFT's volumes", "space_group": "I-4", "cell": {"a": 9.316, "c": 6.602}, "sites": [["Fr", "2a", 0, 0, 0], ["Bi", "8g", 0.0442, 0.3049, 0.5025], ["F", "2c", 0, 0.5, 0.25], ["F", "8g", 0.0584, 0.3591, 0.8924], ["F", "8g", 0.0949, 0.8525, 0.6495], ["F", "8g", 0.1176, 0.7542, 0.2789]]}}, "notes_on_the_results": {"notes": ["Through its 8 F, Bi shares a face with 1 Bi, edges with 4 Bi, and corners with 2 Bi. That count leaves out Fr.", "The relaxed crystal is itself among the listed phases, one built by analogy with a form of CsAs₄F₁₃.", "No moments survive from a start with parallel spins.", "The band gap is indirect, from Γ to a point near k = (0, 0, 0.58). The least direct gap lies at a point near k = (0, 0, 0.53). Here k is in the reciprocal axes of the conventional cell."]}, "run_times": {"relaxation_and_ground_state": ["The learned potential PET-MAD, first guess at the structure, which DFT may not use (18 atoms): 12 s on 4 vCPUs (Intel Xeon).", "r²SCAN single point, 3 runs (18 atoms): from 20 s (3×3×3 k-mesh) to 77 s (32 k-points, spin-polarised) on 4 vCPUs (Intel Xeon), summing to 2.5 min.", "r²SCAN relaxation (18 atoms, 32 k-points, 9 steps): 3.7 min on 4 vCPUs (Intel Xeon).", "r²SCAN single point with band energies (18 atoms, 32 k-points, bands at 43 k-points): 24 s on 16 vCPUs (Intel Xeon).", "r²SCAN single point with band energies (18 atoms, 32 k-points, bands at 38 k-points): 69 s on 4 vCPUs (Intel Xeon).", "r²SCAN+SOC single point with band energies, 2 runs (18 atoms, 3×3×3 k-mesh): 71 s (bands at 11 k-points) and 6.1 min (with a search for the band edges over many further k-points) on 16 vCPUs (Intel Xeon).", "Together these used 2.6 vCPU-hours."]}}